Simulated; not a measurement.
{"series": "CH2CNHC*, on the clean faces of conductors", "what_changes": "the face", "about": "These values are gathered from the members' own records, and the series may have further members that aren't given here. A pair of members is compared in the methods that have both. The methods disagree on it if two put it in opposite orders, each by more than any stated margin, and it's otherwise too close to tell if one is within that margin. Signs are counted likewise. A percentage is null where the mean size is within the margin. Agreement between methods doesn't show that they're right.", "quantities": [{"quantity": "the energy of 3 CH4(g) + NH3(g) → CH2CNHC* + 6 H2(g), in eV", "methods_and_checks": ["Plane-wave PAW DFT. rev-vdW-DF2 made the structures and vibrations, from starts that learned potentials proposed, and r²SCAN+rVV10, optB88-vdW and RPBE are single points on those structures. optB88-vdW is close kin to rev-vdW-DF2, so their agreement shows little, and RPBE has no dispersion, so it binds large fragments too weakly. A star marks what is adsorbed. Each fragment is alone in its cell on a clean face, where a film that grows is crowded and rough. Energies are electronic, with no zero-point energy unless they say so. Against 9 binding energies of H, O and small molecules on Ru, Rh and Ir, derived from measurements, the mean absolute error was 0.33 eV (29% of the mean size) in rev-vdW-DF2, 0.49 (43%) in r²SCAN+rVV10, 0.33 (29%) in optB88-vdW and 0.29 (25%) in RPBE. In rev-vdW-DF2, all of them were too strong. RPBE's error is mostly that of NH₃ and two alkanes, which it binds too weakly or not at all. In rev-vdW-DF2, 7 differences between them of over 0.2 eV (0.61 on average) were 25% off, and 100% had the right sign. So rev-vdW-DF2 missed our pass mark (0.2 eV and 25%, with differences under 50% off and 85% right in sign). Trends between faces are barely tested. No measured case had a halogen, a precursor or a large ligand, or was on Mo or a compound."], "members": [{"member": "Co(0001)", "rev-vdW-DF2": 4.13, "r²SCAN+rVV10": 5.01, "optB88-vdW": 4.23, "RPBE": 5.84}, {"member": "CoSi(100)", "rev-vdW-DF2": 4.23, "r²SCAN+rVV10": 4.65, "optB88-vdW": 4.3, "RPBE": 5.63}, {"member": "Ni(111)", "rev-vdW-DF2": 4.25, "r²SCAN+rVV10": 4.8, "optB88-vdW": 4.32, "RPBE": 5.85}, {"member": "Rh(111)", "rev-vdW-DF2": 3.72, "r²SCAN+rVV10": 4.01, "optB88-vdW": 3.85, "RPBE": 5.32}, {"member": "Ru(0001)", "rev-vdW-DF2": 3.07, "r²SCAN+rVV10": 3.4, "optB88-vdW": 3.22, "RPBE": 4.68}], "agreement": {"margin": 0.05, "all methods but RPBE": {"on_each_member's_sign": {"agree": 5, "disagree": 0}, "on_each_pair's_order": {"agree": 7, "disagree": 2, "too_close_to_tell": 1}}, "all methods": {"on_each_member's_sign": {"agree": 5, "disagree": 0}, "on_each_pair's_order": {"agree": 7, "disagree": 2, "too_close_to_tell": 1}}, "r²SCAN+rVV10 against rev-vdW-DF2": {"on_each_member's_sign": {"agree": 5, "disagree": 0}, "on_each_pair's_order": {"agree": 7, "disagree": 2, "too_close_to_tell": 1}, "mean_difference": 0.494, "mean_absolute_difference_as_percent_of_the_mean_size": 12.7, "mean_absolute_difference_in_changes_between_members_as_percent_of_their_mean_size": 48.8}, "optB88-vdW against rev-vdW-DF2": {"on_each_member's_sign": {"agree": 5, "disagree": 0}, "on_each_pair's_order": {"agree": 9, "disagree": 0, "too_close_to_tell": 1}, "mean_difference": 0.104, "mean_absolute_difference_as_percent_of_the_mean_size": 2.7, "mean_absolute_difference_in_changes_between_members_as_percent_of_their_mean_size": 7.7}, "RPBE against rev-vdW-DF2": {"on_each_member's_sign": {"agree": 5, "disagree": 0}, "on_each_pair's_order": {"agree": 7, "disagree": 1, "too_close_to_tell": 2}, "mean_difference": 1.58, "mean_absolute_difference_as_percent_of_the_mean_size": 40.8, "mean_absolute_difference_in_changes_between_members_as_percent_of_their_mean_size": 22.0}}}]}